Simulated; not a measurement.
{"formula": "Mg2PdAl", "space_group": "P6_3/mmc", "property": "relaxed structure and formation energy", "method": {"name": "r²SCAN", "program": "dft", "known_error": "On alloys and other crystals with few anions or none in our tests, it missed measured formation enthalpies by 0.05 eV per atom and volumes by 1.5% on average. Its competing phases and elements may have used one too. Put on one zero, their energies agreed within 0.13 meV per atom in nine of ten, but about one magnetic run in fifty ended in another state."}, "notes": ["A learned potential took the relaxation's first steps, and DFT finished it. No distortion of lower symmetry was looked for, except any that an order of spins or orbitals brings, so the crystal may be unstable against one.", "The hull is built from a list of measured and predicted phases of these elements, in the same method. Most of those were relaxed by a learned potential and then loosely by DFT, which in a few left the potential's cell as it was.", "In our tests the cohesive energies of 22 transition metals missed by 0.4 eV per atom on average, and a compound carries its elements' errors in proportion.", "The states at the Fermi level are averaged over about 0.1 eV.", "Our list of phases has no other structure of this formula, so none was compared."], "structure": {"cell": {"a": 4.382, "c": 8.664}, "sites": [["Mg", "4f", "1/3", "2/3", 0.5816], ["Pd", "2c", "1/3", "2/3", 0.25], ["Al", "2b", 0, 0, 0.25]], "relaxed_in": "r²SCAN", "before_relaxation": {"source": "a calculated one from the Open Quantum Materials Database", "space_group": "P6_3/mmc", "cell": {"a": 4.413, "c": 8.618}, "sites": [["Mg", "4f", "1/3", "2/3", 0.5805], ["Pd", "2c", "1/3", "2/3", 0.25], ["Al", "2b", 0, 0, 0.25]]}}, "values": {"formation_energy_eV_per_atom": -0.507, "energy_above_hull_meV_per_atom": 3, "cohesive_energy_eV_per_atom": 3.29, "band_gap_eV": 0.0, "states_at_fermi_level_per_eV_per_atom": 0.28, "unenhanced_sommerfeld_coefficient_mJ_per_K2_per_mol_of_atoms": 0.67, "density_g_per_cm3": 4.2, "volume_Å3_per_atom": 18.01, "magnetic_order": "none", "dimensions_of_bonding": 3, "is_polar": false, "nearest_neighbours_Å": {"Pd–Al": 2.53, "Mg–Pd": 2.87}, "neighbours": {"Mg": "4 Pd (1 at 2.87 and 3 at 2.92 Å), 4 Mg (3 at 2.90 and 1 at 2.92 Å) and 3 Al at 2.92 Å", "Pd": "3 Al at 2.53 Å and 8 Mg (2 at 2.87 and 6 at 2.92 Å)", "Al": "3 Pd at 2.53 Å and 6 Mg at 2.92 Å"}, "lowest_mixture_of_other_formulas": [{"formula": "Mg3Pd2Al", "space_group": "Fd-3m", "share_of_atoms": 0.6, "formation_energy_eV_per_atom": -0.647, "structure_is_by_analogy": true}, {"formula": "Mg2PdAl3", "space_group": "P6_3/mmc", "share_of_atoms": 0.3, "formation_energy_eV_per_atom": -0.408, "structure_is_from": "Alexandria"}, {"formula": "Mg", "share_of_atoms": 0.1}], "energy_above_that_mixture_meV_per_atom": 3}, "notes_on_the_results": {"notes": ["The formation energy is relative to hcp Mg, fcc Pd (ferromagnetic in r²SCAN, unlike the real metal; the moments lower it by about 10 meV per atom) and fcc Al.", "The relaxed crystal is itself among the listed phases, one from OQMD.", "No moments survive from a start with parallel spins."]}, "run_times": {"relaxation_and_ground_state": ["The learned potential PET-MAD, first guess at the structure, which DFT may not use (8 atoms): 19 s on 4 vCPUs (AMD EPYC).", "r²SCAN single point, 4 runs (8 atoms): from 7 s (256 k-points, light settings) to 11 s (256 k-points, spin-polarised, light settings) on 4 vCPUs (AMD EPYC), summing to 38 s.", "r²SCAN relaxation (8 atoms, 405 k-points, 6 steps): 13 s on 4 vCPUs (AMD EPYC).", "r²SCAN relaxation (8 atoms, 726 k-points, 5 steps): 9 s on 16 vCPUs (AMD EPYC).", "r²SCAN single point with band energies (8 atoms, 405 k-points, bands at 147 k-points): 14 s on 4 vCPUs (AMD EPYC).", "Together these used 8.0 vCPU-minutes."]}}